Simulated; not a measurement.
{"material": "amorphous Ga₀.₇Ti₀.₃O₁.₆₅ on InGaAs₂", "family": "amorphous insulators on silicon, germanium and other cubic channels", "design": {"channel": "InGaAs2", "host": "Ga", "guest": "Ti", "share": 0.3, "nitrogen": 0}, "what": "one cell of amorphous Ga₀.₇Ti₀.₃O₁.₆₅", "formula": "Ga30Ti13O71", "method": "Quenched from the melt with the learned potential PET-MAD, which also gave the vibrations, and relaxed with its cell in r²SCAN (our DFT code). The gap with vibrations is from one snapshot, so its difference from the gap at rest is noisy. A gap is at Γ. It passes over one filled level for every 20 anions, and up to as many empty ones that are spread over fewer than ten atoms. The optical permittivity is from r²SCAN in VASP.", "check_against_measurements": {"summary": "This method failed its check, against internal photoemission from one group on 12 channels and photoemission from seven groups on silicon. Between channels, a change in the insulator's conduction edge over the channel's valence edge was 0.68 eV off (root mean square), where 0.5 was allowed and predicting no change gives 0.70. A change of insulator was 0.69 eV off for electrons, against 0.64, and 0.87 for holes, against 0.92. Without silica, both were about twice as far off as predicting no change. Against internal photoemission, the conduction edges of insulators other than silica lay 0.5 eV too low on silicon, on average, and 0.5 eV too high on germanium. Barriers for holes were 0.7 eV too high on average, and Al₂O₃'s and HfO₂'s on silicon 0.9 to 2.3 eV too high. Nine of the alloy channels weren't compared, SiGe among them. The channel's gap, which the barrier for electrons subtracts, is unchecked, as are the density, the permittivity and the bonds.", "properties": {}}, "caveats": ["By our own rule, a cell is partly crystallised if its cations' strongest Bragg peak is over half a perfect crystal's. Glassy ones have 0.15 to 0.4 of it, and some lie between.", "The hybrid's gaps of these glasses can miss those of real films by about 2 eV either way. Silica's is 9.9 eV against a measured 8.9 (Afanas'ev and Stesmans, 2000)."], "quench_ps": 15.3, "partly_crystallised": false, "density_g_cm3": 4.417, "optical_permittivity_zz": 3.802, "gap_ev": {"r2scan": 3.289, "hse06": 4.457, "dielectric_dependent_pbe0": 5.338, "dielectric_dependent_pbe0_with_vibrations": 5.093}, "cations": {"Ga": {"anions_around": 4.4, "median_bond_angstrom": 1.881}, "Ti": {"anions_around": 5.385, "median_bond_angstrom": 1.933}}, "largest_force_left_ev_angstrom": 0.047, "structure_from_learned_potential": {"lattice_angstrom": [[11.325, 0.0, 0.0], [0.0, 11.325, 0.0], [0.0, 0.0, 11.325]], "sites_fractional": [["Ga", 0.6994, 0.0654, 0.9808], ["O", 0.5608, 0.5334, 0.4211], ["O", 0.6364, 0.6533, 0.64], ["O", 0.0983, 0.609, 0.3525], ["O", 0.2543, 0.512, 0.8374], ["O", 0.2408, 0.0759, 0.786], ["Ga", 0.1401, 0.2033, 0.1541], ["Ga", 0.6018, 0.186, 0.2338], ["O", 0.4038, 0.5515, 0.6204], ["Ti", 0.1283, 0.6963, 0.1985], ["O", 0.8211, 0.9458, 0.617], ["O", 0.1211, 0.2934, 0.7537], ["Ti", 0.8847, 0.2006, 0.1445], ["Ti", 0.3456, 0.8274, 0.941], ["O", 0.5405, 0.8471, 0.262], ["O", 0.3775, 0.4777, 0.0504], ["O", 0.678, 0.3828, 0.84], ["Ti", 0.1813, 0.4667, 0.3175], ["O", 0.956, 0.6383, 0.5648], ["O", 0.3513, 0.2058, 0.0153], ["Ga", 0.9539, 0.7121, 0.7062], ["Ga", 0.6486, 0.5183, 0.742], ["O", 0.7781, 0.9472, 0.2924], ["O", 0.2779, 0.7349, 0.2422], ["Ga", 0.501, 0.5842, 0.0146], ["Ga", 0.381, 0.5861, 0.7769], ["O", 0.0894, 0.1793, 0.0062], ["O", 0.0534, 0.8324, 0.1944], ["O", 0.6179, 0.5265, 0.105], ["O", 0.9552, 0.2837, 0.5609], ["O", 0.6207, 0.3182, 0.418], ["O", 0.5533, 0.0818, 0.3517], ["O", 0.0072, 0.3106, 0.1868], ["O", 0.176, 0.1507, 0.5245], ["Ga", 0.2596, 0.225, 0.3811], ["Ga", 0.6297, 0.234, 0.7778], ["O", 0.6625, 0.871, 0.4829], ["O", 0.9477, 0.6027, 0.1611], ["O", 0.7878, 0.9827, 0.8632], ["Ga", 0.7072, 0.4543, 0.4501], ["Ga", 0.513, 0.6412, 0.5308], ["O", 0.5397, 0.2556, 0.6514], ["Ti", 0.1574, 0.9495, 0.7377], ["O", 0.1762, 0.114, 0.291], ["O", 0.752, 0.7036, 0.2108], ["O", 0.0399, 0.628, 0.8136], ["Ga", 0.8492, 0.3372, 0.6654], ["Ga", 0.3844, 0.3256, 0.1129], ["O", 0.2939, 0.9077, 0.6446], ["O", 0.5849, 0.8833, 0.7236], ["Ga", 0.0908, 0.4591, 0.7972], ["Ga", 0.9408, 0.9297, 0.2658], ["Ga", 0.0004, 0.4551, 0.1043], ["Ti", 0.0521, 0.7411, 0.4909], ["O", 0.7403, 0.67, 0.9613], ["Ga", 0.4463, 0.0802, 0.9918], ["O", 0.9182, 0.4092, 0.7955], ["O", 0.356, 0.946, 0.086], ["Ga", 0.6881, 0.8531, 0.199], ["Ga", 0.821, 0.3476, 0.9147], ["Ga", 0.2597, 0.5408, 0.5432], ["O", 0.7913, 0.2007, 0.74], ["Ga", 0.8622, 0.0495, 0.7357], ["O", 0.2136, 0.693, 0.5301], ["O", 0.7116, 0.9036, 0.0462], ["O", 0.4822, 0.0295, 0.561], ["O", 0.1432, 0.3468, 0.4187], ["O", 0.4202, 0.9598, 0.8743], ["O", 0.0515, 0.8339, 0.6504], ["O", 0.4508, 0.7836, 0.4984], ["O", 0.1435, 0.8869, 0.4424], ["O", 0.4009, 0.2626, 0.4425], ["O", 0.3706, 0.7412, 0.8147], ["O", 0.2552, 0.3147, 0.2202], ["O", 0.5243, 0.5552, 0.8487], ["O", 0.9517, 0.0632, 0.1659], ["Ga", 0.1259, 0.1663, 0.8545], ["O", 0.5035, 0.3211, 0.2218], ["Ti", 0.7997, 0.8229, 0.9221], ["Ti", 0.6972, 0.8242, 0.6415], ["Ti", 0.7622, 0.5849, 0.0903], ["O", 0.4386, 0.7332, 0.0461], ["O", 0.9485, 0.0259, 0.4062], ["O", 0.9459, 0.8118, 0.965], ["Ti", 0.1073, 0.2942, 0.5842], ["O", 0.16, 0.5144, 0.1631], ["O", 0.1467, 0.4584, 0.621], ["O", 0.5777, 0.0935, 0.099], ["O", 0.5791, 0.1251, 0.8806], ["O", 0.826, 0.5043, 0.3623], ["O", 0.9313, 0.7798, 0.3802], ["O", 0.7593, 0.2138, 0.234], ["Ga", 0.2927, 0.8354, 0.4935], ["Ga", 0.7909, 0.9971, 0.4576], ["O", 0.1897, 0.6874, 0.028], ["O", 0.8096, 0.7633, 0.759], ["Ti", 0.5652, 0.1825, 0.511], ["O", 0.1802, 0.8647, 0.8766], ["Ga", 0.4749, 0.3943, 0.3735], ["O", 0.8433, 0.4371, 0.0467], ["Ga", 0.1049, 0.0415, 0.4254], ["Ga", 0.8758, 0.6445, 0.3102], ["Ti", 0.3854, 0.8506, 0.21], ["Ga", 0.4389, 0.9575, 0.7066], ["O", 0.3589, 0.9282, 0.358], ["O", 0.733, 0.4404, 0.6155], ["O", 0.712, 0.1278, 0.5148], ["O", 0.0883, 0.4423, 0.9666], ["Ga", 0.2277, 0.5229, 0.002], ["O", 0.0211, 0.0581, 0.7641], ["O", 0.8091, 0.1992, 0.9916], ["Ti", 0.5174, 0.9383, 0.4212], ["Ga", 0.082, 0.7419, 0.9217], ["O", 0.324, 0.4959, 0.39]]}, "structure_after_r2scan": {"lattice_angstrom": [[11.63, -0.041, 0.189], [-0.041, 10.992, -0.183], [0.189, -0.183, 11.327]], "sites_fractional": [["Ga", 0.702, 0.0664, 0.9824], ["O", 0.5615, 0.5305, 0.4218], ["O", 0.6332, 0.6509, 0.641], ["O", 0.1032, 0.6104, 0.3531], ["O", 0.2538, 0.5101, 0.8385], ["O", 0.2363, 0.082, 0.7815], ["Ga", 0.1206, 0.1964, 0.1647], ["Ga", 0.5975, 0.1901, 0.2389], ["O", 0.4027, 0.5466, 0.6191], ["Ti", 0.1261, 0.703, 0.1997], ["O", 0.8226, 0.9434, 0.6165], ["O", 0.1104, 0.2945, 0.7545], ["Ti", 0.8781, 0.2183, 0.1441], ["Ti", 0.3411, 0.8328, 0.9407], ["O", 0.5438, 0.8406, 0.2587], ["O", 0.3715, 0.479, 0.051], ["O", 0.6836, 0.3872, 0.8427], ["Ti", 0.1858, 0.466, 0.3147], ["O", 0.9631, 0.6278, 0.5659], ["O", 0.3624, 0.2113, 0.0017], ["Ga", 0.9552, 0.7105, 0.7064], ["Ga", 0.6488, 0.5159, 0.7414], ["O", 0.7832, 0.9465, 0.293], ["O", 0.2748, 0.739, 0.2392], ["Ga", 0.4947, 0.5816, 0.012], ["Ga", 0.3815, 0.5793, 0.7778], ["O", 0.0947, 0.1898, 0.0101], ["O", 0.055, 0.8448, 0.1956], ["O", 0.6087, 0.525, 0.0986], ["O", 0.9588, 0.2804, 0.5586], ["O", 0.6133, 0.3098, 0.4103], ["O", 0.5572, 0.0764, 0.3525], ["O", 0.003, 0.3217, 0.1962], ["O", 0.1754, 0.1483, 0.5262], ["Ga", 0.259, 0.2217, 0.3797], ["Ga", 0.6365, 0.233, 0.776], ["O", 0.6632, 0.8645, 0.4853], ["O", 0.9592, 0.6134, 0.167], ["O", 0.7873, 0.9786, 0.8613], ["Ga", 0.7024, 0.4472, 0.4463], ["Ga", 0.5131, 0.6401, 0.5359], ["O", 0.546, 0.2631, 0.6566], ["Ti", 0.1594, 0.9482, 0.736], ["O", 0.1691, 0.1089, 0.2935], ["O", 0.7511, 0.6987, 0.2127], ["O", 0.0439, 0.6335, 0.8111], ["Ga", 0.8522, 0.3407, 0.6607], ["Ga", 0.3791, 0.3248, 0.1142], ["O", 0.2949, 0.9049, 0.6433], ["O", 0.5841, 0.8859, 0.7214], ["Ga", 0.0902, 0.4646, 0.797], ["Ga", 0.9416, 0.943, 0.2617], ["Ga", 0.0019, 0.4614, 0.1064], ["Ti", 0.0541, 0.7338, 0.4879], ["O", 0.7466, 0.6616, 0.9632], ["Ga", 0.457, 0.0854, 0.9875], ["O", 0.9157, 0.4184, 0.7919], ["O", 0.359, 0.9485, 0.0888], ["Ga", 0.6906, 0.8529, 0.1999], ["Ga", 0.8243, 0.3492, 0.9099], ["Ga", 0.2638, 0.539, 0.5436], ["O", 0.7962, 0.2018, 0.7405], ["Ga", 0.8681, 0.0473, 0.7381], ["O", 0.2146, 0.6917, 0.5299], ["O", 0.717, 0.9028, 0.0486], ["O", 0.483, 0.0281, 0.5617], ["O", 0.1461, 0.3484, 0.4202], ["O", 0.415, 0.9655, 0.8706], ["O", 0.0512, 0.8346, 0.6513], ["O", 0.4492, 0.7806, 0.4988], ["O", 0.1455, 0.8825, 0.4427], ["O", 0.395, 0.2601, 0.4443], ["O", 0.3737, 0.7414, 0.8139], ["O", 0.2506, 0.3092, 0.2202], ["O", 0.5207, 0.5505, 0.8462], ["O", 0.9564, 0.0828, 0.1704], ["Ga", 0.1221, 0.1698, 0.857], ["O", 0.4944, 0.3209, 0.2215], ["Ti", 0.804, 0.8182, 0.9213], ["Ti", 0.698, 0.823, 0.6423], ["Ti", 0.7524, 0.5763, 0.0923], ["O", 0.4341, 0.7356, 0.0452], ["O", 0.9473, 0.0291, 0.4098], ["O", 0.9465, 0.817, 0.9621], ["Ti", 0.1062, 0.294, 0.5855], ["O", 0.1618, 0.5147, 0.1616], ["O", 0.1513, 0.4595, 0.6247], ["O", 0.5785, 0.0948, 0.0991], ["O", 0.5893, 0.1231, 0.8804], ["O", 0.8152, 0.5002, 0.352], ["O", 0.9334, 0.776, 0.3868], ["O", 0.7525, 0.2202, 0.2305], ["Ga", 0.293, 0.8338, 0.4882], ["Ga", 0.7915, 0.9931, 0.4606], ["O", 0.1867, 0.6929, 0.0287], ["O", 0.8091, 0.7557, 0.7573], ["Ti", 0.5654, 0.1794, 0.5158], ["O", 0.1838, 0.8687, 0.8775], ["Ga", 0.4695, 0.3931, 0.3754], ["O", 0.8451, 0.4313, 0.0543], ["Ga", 0.1003, 0.0374, 0.429], ["Ga", 0.872, 0.6448, 0.3099], ["Ti", 0.3906, 0.8448, 0.2027], ["Ga", 0.4376, 0.9508, 0.703], ["O", 0.3655, 0.9242, 0.3598], ["O", 0.7338, 0.436, 0.6101], ["O", 0.7086, 0.1266, 0.5182], ["O", 0.0829, 0.4503, 0.9648], ["Ga", 0.2258, 0.5216, 0.002], ["O", 0.0208, 0.0553, 0.7704], ["O", 0.8126, 0.1995, 0.9906], ["Ti", 0.5194, 0.9297, 0.4185], ["Ga", 0.0833, 0.7471, 0.9248], ["O", 0.325, 0.4964, 0.3865]]}, "run_times": ["r²SCAN and HSE06 on the channel's crystal in our DFT code (8 atoms): 279 s on 16 vCPUs (AMD EPYC).", "melt, quench and vibrations of the glass with PET-MAD, 6 runs (114 atoms): 1,312 to 3,942 s each on 4 vCPUs (AMD EPYC, Intel Xeon).", "r²SCAN relaxation of the glass in our DFT code, 6 runs (114 atoms): 257 to 960 s each on 16 vCPUs (AMD EPYC, Intel Xeon).", "levels of the glass in our DFT code, once with HSE06 and twice with dielectric-dependent PBE0, 6 runs (114 atoms): 387 to 901 s each on 16 vCPUs (AMD EPYC, Intel Xeon).", "melt and quench of the insulator on the channel with PET-MAD, 10 runs (259 atoms): 632 to 3,123 s each on 16 vCPUs (AMD EPYC, Intel Xeon).", "r²SCAN relaxation of the stack in our DFT code, 10 runs (259 atoms): 286 to 473 s each on 16 vCPUs (AMD EPYC, Intel Xeon)."]}